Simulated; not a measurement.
{"formula": "V3PtC", "space_group": "Pm-3m", "property": "magnetocrystalline anisotropy and orbital moments", "method": {"name": "r²SCAN with spin–orbit coupling, in the projected form, by second variation, summed by tetrahedra, without the spins' canting", "program": "dft", "known_error": "On 20 ferromagnetic metals in our tests, given their measured structures and orders, it had the measured easy direction for 16 and the anisotropy constant within a factor of two for 10, but another order can reverse its sign. r²SCAN has no unique form for spins that can tilt. On 60 random magnets with small cells, in the DFT code but with smearing, older PAW data and coarser k-meshes, the spin–orbit part in its multicollinear form, which we trust less, differed from the projected form's by a median of 21%, and had the other sign for 6."}, "notes": ["With so heavy an element, second variation can be a third off a self-consistent result.", "The anisotropy is for 0 K, and includes the dipolar energy. We haven't tested the orbital moments against measurements.", "The remaining notes are on the crystal's structure and ground state.", "r²SCAN can give a metal moments that are too large, or that the real one lacks, and can choose the wrong order."], "caution": "The crystal's structure or ground state is in some doubt; see the notes after the results.", "structure": {"cell": {"a": 3.963}, "sites": [["V", "3c", 0, 0.5, 0.5], ["Pt", "1a", 0, 0, 0], ["C", "1b", 0.5, 0.5, 0.5]], "relaxed_in": "r²SCAN", "starting_structure": "a calculated one from the Alexandria database"}, "values": {"anisotropy_constant_MJ_per_m3": 1.02, "anisotropy_energy_meV_per_magnetic_atom": 0.13, "easy_axis": "c", "direction_is_clear_of_the_k_point_error": true, "orbital_moments_μB": {"spins along c": {"V": -0.003, "Pt": 0.0}, "spins along a": {"V": 0.001, "Pt": 0.005}}}, "ground_state": {"method": "r²SCAN", "program": "dft", "energy_above_hull_meV_per_atom": 70, "magnetic_order": "antiferromagnetic", "kind_of_order_is_decided_in_this_method": false}, "notes_on_the_results": {"notes": ["In the calculated order, spins are opposed in 1/3 of the V–V pairs at 2.80 Å and in 1/3 at 3.96 Å. The real crystal's pattern can be another.", "Spin–orbit coupling is added to the collinear state by second variation. In r²SCAN the spin moments within atomic spheres are V ±0.74 and ±0.63; Pt ±0.04; C ±0.06 μB.", "The easy axis is c. Spins at right angles to it, along a, cost 0.132 meV per magnetic atom more, so K = 1.02 MJ/m³, to within about 0.02 from the k-points and how they are summed. The order has less symmetry than the crystal, and this is for the domain whose spins are reversed by the shortest step along c and kept by that along a.", "In meV per magnetic atom, the energy along a less that along c is made of +0.140 from spin–orbit coupling in second variation with smearing, +0.002 from removing the smearing and −0.010 from the dipolar fields between the atoms (without a sample's shape). Half the change in each element's spin–orbit energy is V −0.023, Pt +0.159, C +0.000. That splits what two elements cause together equally between them, and would add up to the first part if second order were exact.", "Orbital moments are means over a site's atoms, projected on orthogonalised (Löwdin) atomic orbitals, in second variation, and positive where parallel to the atom's spin.", "The dipolar part is summed over the spin density of the run without spin–orbit coupling. It leaves out each atom's field on itself, taking an atom to be all the points that lie nearest to it.", "In its projected form, r²SCAN sees the spin density only along the direction that is being tested, so a tilt of the spins away from that direction has no exchange field. Symmetry lets the spins cant when they lie along some of these directions. The projected form leaves out the energy of that canting, which can exceed the whole anisotropy, and reverse its sign.", "The finest k-mesh has 11,664 points. The directions' energies are summed on it by tetrahedra, which have no smearing but converge more slowly with the k-mesh. The density, the spin and orbital moments and the elements' shares have a Gaussian smearing of 0.1 eV. The PAW data and the cutoff, of 627 eV, are the defaults of the DFT code.", "The remaining notes are on the crystal's structure and ground state.", "In its magnetic order, a distortion shifts atoms by up to 0.02 Å, which is averaged out in the structure that is given."]}, "run_times": {"this_property": ["r²SCAN single point (10 atoms, 432 k-points, spin-polarised): 55 s on 4 vCPUs (Intel Xeon).", "NumPy and SciPy, dipolar sum over the spin density: 8 s on 4 vCPUs (Intel Xeon).", "r²SCAN single point with force-theorem magnetic anisotropy, continued from the converged state, 2 runs (10 atoms, 432 k-points, spin-polarised): 12 min (3,456-point k-mesh for the non-self-consistent bands) and 45 min (11,664-point k-mesh for the non-self-consistent bands) on 4 vCPUs (Intel Xeon).", "Together these used 3.8 vCPU-hours."]}}